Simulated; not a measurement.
{"formula": "RbK2MnH6", "space_group": "Fm-3m", "property": "refractive index and optical absorption", "method": {"name": "r²SCAN by independent particles, moved to HSE06's gap, without excitons, local fields, phonons or spin–orbit coupling", "program": "dft", "known_error": "We have no test on magnets, and in our tests on 54 other crystals with direct gaps over 1.2 eV, it missed the refractive index measured below the gap by 3% on average."}, "notes": ["The onsets share the error of HSE06's gap. In our tests on 44 magnetic insulators of 3d metals, HSE06 missed the measured gap, mostly an edge of absorption, by 0.7 eV on average, and was usually too wide.", "The remaining notes are on the crystal's structure and ground state.", "r²SCAN can choose the wrong magnetic order, or give one to a crystal that really has none."], "caution": "Some of these results are doubtful; see the notes after them.", "values": {"refractive_index_at_long_wavelengths": 1.7, "electronic_permittivity": 2.9, "refractive_index_at_589_nm": 1.74, "abbe_number": null, "onset_of_direct_absorption_at_1_per_μm_eV": 4.25, "onset_above_band_gap_eV": 1.88, "onset_of_direct_absorption_at_10_per_μm_eV": 5.28, "direct_absorption_at_589_nm_per_μm": 0, "efficiency_of_an_ideal_solar_cell_0.5_μm_thick_by_direct_absorption_percent": 1.0}, "structure": {"cell": {"a": 8.527}, "sites": [["Rb", "4a", 0, 0, 0], ["K", "8c", 0.25, 0.25, 0.25], ["Mn", "4b", 0.5, 0.5, 0.5], ["H", "24e", 0.3058, 0, 0]], "relaxed_in": "r²SCAN", "starting_structure": "a calculated one from the Alexandria database"}, "ground_state": {"method": "r²SCAN", "program": "dft", "energy_above_hull_meV_per_atom": 35, "magnetic_order": "antiferromagnetic", "kind_of_order_is_decided_in_this_method": false}, "notes_on_the_results": {"notes": ["Every transition is moved up by 1.76 eV, which makes the least direct gap 2.37 eV, as in HSE06. That is also its band gap.", "The transition across r²SCAN's least direct gap is forbidden or nearly so: its Kane energy 2|p|²/m is under 0.01 eV. No transition at that point up to 3.0 eV higher has a mean Kane energy of 1 eV.", "Direct absorption that is under 1 per μm, but can still matter in a thick piece, begins at the least direct gap of 2.37 eV.", "Some polarisation reaches 1 per μm at 4.06 eV, and at 4.36 eV all of them do, a spread of 0.30 eV. In between, the strongest absorption falls back to 0.62 per μm, at 4.16 eV.", "Up to 9 eV, the mean ε₂, smoothed by 0.1 eV, has peaks of 0.67 at 5.4 eV, 5.3 at 7.0 eV and 3.9 at 8.0 eV.", "The mean index rises by 0.0281 from 656 to 486 nm, for an Abbe number of 26.3, which doesn't count, since the crystal absorbs at or near those wavelengths.", "The mean indices, the absorption, its onsets and the efficiency are from n and k averaged over the three principal polarisations, whose permittivities are the eigenvalues of the complex tensor. The electronic permittivity is the mean of those eigenvalues in the static limit, and so needn't be the mean index squared.", "Sunlight (AM1.5G) offers 7.9 mA/cm² above the band gap of 2.37 eV, of which a film 500 nm thick on a mirror, with no reflection at its front, absorbs 0.6. With only the radiative loss of a perfect absorber with that gap, a film's efficiency would be 1.0%. That is as uncertain as the absorption near the edge.", "The shift exceeds the gap that it corrects, so the strength of the absorption near the edge is uncertain. Where that absorption is strong, the index is uncertain too, even at long wavelengths. A first run for the transitions at the least direct gap, which isn't listed, settled in another electronic state. It was repeated from the ground state's saved density, and its time includes finding that density again. That density is from an SCF without the optical output, with a smearing of 0.05 eV, starting moments of up to 1.60 μB (the ground state's reach 1.60) and the default solver. The listed iterations are the optical run's alone. In a magnet one shift for all transitions is crude, and those within an ion's own shell, which colour many such crystals, are missing. Its magnetic order, with its orbitals, has less symmetry than the given structure, and so adds to any difference between polarisations. Domains, or warmth, would average that part out.", "The order of its spins splits polarisations that the given structure makes alike, so the spread of the onsets is unsure, and the birefringence may owe something to that order.", "The remaining notes are on the crystal's structure and ground state.", "The magnetic order is undecided, since the lowest states are too close to rank with confidence.", "The gap depends on the order: in r²SCAN and on the same k-points, another state, with a net moment of 2.0 μB per formula unit, has a gap that is 0.29 eV narrower.", "In its magnetic order, a distortion strains the crystal by up to 0.4% and shifts atoms by up to 0.01 Å, which is averaged out in the structure that is given.", "Without a U, the gap in r²SCAN of a compound with moments on an open d shell can be several times too narrow."]}, "run_times": {"this_property": ["HSE06 single point (20 atoms, 32 k-points, spin-polarised): 21 s on 16 vCPUs (Intel Xeon).", "r²SCAN single point with independent-particle optics (20 atoms, 108 k-points, 123 bands, k·p interpolation between the k-points, spin-polarised): 2.3 min on 4 vCPUs (Intel Xeon).", "r²SCAN single point with independent-particle optics (20 atoms, 108 k-points, 1 k-point for the optics, 37 empty bands, spin-polarised): 38 s on 16 vCPUs (Intel Xeon).", "Together these used 25 vCPU-minutes."]}}